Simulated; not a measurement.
{"formula": "SrMgCu2Zn", "space_group": "Imm2", "property": "Bader charges", "method": {"name": "r²SCAN, with Bader's analysis of the density", "program": "our DFT code", "known_error": "In our tests on over 100 crystals, our DFT code's and VASP's mean charges of an element differed by 0.01 e in the median, and by about 0.3 e at most, in perchlorates, where our DFT code's match a calculation with all the electrons."}, "notes": ["Sites are numbered by element in the order of the structure's list, and are given only where an element's atoms differ by 0.05 e or more.", "A Bader charge is not an oxidation state: in a salt it's usually smaller, and in an alloy it also counts how the atoms share the space.", "Our own script averages the atoms' charges, and gives any maximum of the density on a bond between two like atoms of a non-metal or metalloid to those atoms.", "Electrons between the atoms, as in an electride, count as an atom's unless the density has a maximum there."], "values": {"mean_charges_e": {"Sr": 1.33, "Mg": 1.4, "Cu": -0.91, "Zn": -0.91}, "charges_of_unlike_sites_e": {"Cu1": -1.09, "Cu2": -0.73}, "mean_basin_volumes_Å3": {"Sr": 19.3, "Mg": 7.9, "Cu": 23.8, "Zn": 25.7}}, "structure": {"cell": {"a": 4.053, "b": 4.272, "c": 11.619}, "sites": [["Sr", "2a", 0, 0, 0], ["Mg", "2b", 0, 0.5, 0.2418], ["Cu", "2a", 0, 0, 0.6012], ["Cu", "2b", 0, 0.5, 0.7396], ["Zn", "2a", 0, 0, 0.3828]], "relaxed_in": "r²SCAN", "starting_structure": "a calculated one from the Alexandria database"}, "ground_state": {"method": "r²SCAN", "program": "our DFT code", "energy_above_hull_meV_per_atom": 113, "magnetic_order": "none"}, "run_times": {"this_property": ["Our DFT code, r²SCAN single point with Bader charges (5 atoms, 864 k-points): 56 s on 4 vCPUs (Intel Xeon)."]}}